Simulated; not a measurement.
{"material": "amorphous Al₈₉Hf₁₁ oxide", "family": "amorphous high-κ oxides", "design": {"base": "Al", "second": "Hf", "second_percent": 11, "third": null, "third_percent": 0, "fourth": null, "fourth_percent": 0, "nitrogen": 0}, "nominal_atomic_percent": {"Al": 34.83, "Hf": 4.31, "O": 60.86}, "method": "One cell of this glass, which learned potentials quenched from the melt and DFT then relaxed. One cell's values scatter about the glass's. Springs kept the hot anions from pairing. So fast a quench leaves more disorder than a real glass has, and the composition may really crystallise or unmix. VASP then calculated the cells in r²SCAN+rVV10 at one k-point, without spin. A cell counts as relaxed if no force is over 0.15 eV/Å. A learned potential proposes how the ions follow a strain or a field, and directions in which it slides are pinned. That can leave one cell's modulus a fifth too high. The moduli are Voigt's averages, an upper bound. Neighbours are counted within 1.32 times the cation's usual distance to its three nearest anions, and their means are over the cations. The mean bond length averages each kind of bond's median. The formation energy is from the elements' crystals and molecules, whose runs had their own cutoff and k-meshes, with no correction. The electrons' responses are plain r²SCAN's. The spectrum is of independent electrons on a finer mesh, with the empty bands raised by HSE06's shift. Tauc's line is fitted where α is 30,000 to 200,000 per cm, and no gap is given where it ends well below the cells' lowest transitions. The index is at 633 nm, from ε∞ in a finite field, with that spectrum's dispersion.", "check_against_measurements": {"summary": "Against measurements on dense films and bulk glasses of oxides and oxynitrides, this method's mean error, and its root-mean-square error in a change, were: density 1% low and 5% (45 cases); Young's modulus 18% low and 21% (29 cases); index 1% high and 3% (34 cases); dielectric constant κ 3% low and 37% (76 cases); Tauc gap 13% low and 23% (31 cases, and 1 with no value). Over amorphous materials of all sorts, they were 1% high and 2% for 50 bond lengths, and 1% high and 13% for 53 coordination numbers. No formation energy or thermal conductivity was compared.", "properties": {"density": {"bar": "met", "least_change_taken_as_resolved": "12%"}, "Young's modulus": {"bar": "missed, with an error in a change of 21% (23% among films), against a bar of 11% and 64% for predicting no change", "least_change_taken_as_resolved": "26%"}, "refractive index": {"bar": "missed, with an error in a change of 4.1% among films, against a bar of 3.5% and 19% for predicting no change", "least_change_taken_as_resolved": "7%"}, "dielectric constant κ": {"bar": "missed, with an error in a change of 37% (45% among films), against a bar of 15% and 90% for predicting no change", "least_change_taken_as_resolved": "57%"}, "Tauc gap": {"bar": "missed, with an error in a change of 23%, against a bar of 9% and 39% for predicting no change", "least_change_taken_as_resolved": "26%"}, "mean bond length": {"bar": "missed, with an error in a change of 2.7% among films, against a bar of 2% and 22% for predicting no change", "least_change_taken_as_resolved": "4%"}, "mean coordination number": {"bar": "missed, with an error in a change of 13% (15% among films), against a bar of 10% and 69% for predicting no change", "least_change_taken_as_resolved": "17%"}}}, "atoms_in_the_cell": {"Al": 34, "Hf": 5, "O": 61}, "density_g_per_cm3": 4.179, "youngs_modulus_gpa": 182.929, "mean_coordination": 4.821, "mean_bond_length_angstrom": 1.863, "formation_energy_ev_per_atom": -3.306, "static_dielectric_constant": 9.065, "refractive_index": 1.736, "tauc_gap_ev": 5.929, "bulk_modulus_gpa": 146.784, "shear_modulus_gpa": 70.777, "electronic_dielectric_constant": 2.963, "hse06_gap_between_levels_at_gamma_ev": 5.192, "failures": [], "structure_from_the_learned_potential": {"cubic_cell_side_angstrom": 10.344, "positions_angstrom": {"Al": [[9.186, 9.809, 1.369], [1.682, 9.38, 0.574], [8.168, 6.611, 3.117], [3.771, 5.341, 4.088], [2.197, 2.773, 7.724], [10.248, 7.104, 5.971], [7.897, 3.677, 10.051], [2.577, 1.982, 1.574], [7.984, 9.908, 7.128], [3.814, 0.646, 9.486], [7.046, 1.091, 2.067], [9.085, 4.32, 4.873], [9.719, 9.38, 9.039], [6.186, 1.838, 8.112], [3.5, 2.715, 4.446], [1.414, 7.266, 8.62], [6.93, 4.085, 6.98], [3.675, 0.859, 6.5], [6.456, 1.387, 5.097], [5.555, 6.006, 1.548], [10.18, 1.85, 3.092], [7.457, 9.215, 4.184], [9.205, 2.437, 7.643], [3.677, 7.738, 2.456], [4.488, 0.324, 3.276], [5.255, 8.94, 7.832], [4.12, 7.653, 10.104], [0.093, 9.389, 3.615], [9.687, 6.297, 0.45], [5.332, 2.732, 0.806], [6.391, 3.876, 3.399], [7.257, 7.107, 6.287], [0.689, 0.43, 6.188], [0.262, 2.078, 10.233]], "Hf": [[4.287, 6.02, 7.451], [7.061, 8.195, 0.109], [0.974, 5.246, 3.172], [2.557, 4.786, 10.099], [2.682, 8.075, 5.35]], "O": [[6.154, 2.621, 6.411], [0.683, 6.061, 9.619], [2.653, 0.543, 0.502], [2.362, 6.772, 3.547], [1.532, 3.032, 9.404], [2.718, 8.021, 0.974], [4.293, 5.789, 0.316], [5.875, 4.268, 1.772], [7.179, 6.781, 1.684], [2.903, 1.188, 8.119], [6.243, 10.124, 3.396], [4.223, 9.317, 9.3], [6.244, 5.675, 6.706], [1.377, 7.22, 6.892], [7.707, 4.965, 3.936], [1.429, 4.866, 1.355], [5.177, 8.001, 1.169], [6.783, 3.587, 8.644], [5.155, 1.791, 9.572], [0.805, 2.175, 1.602], [7.956, 9.17, 8.795], [4.67, 1.106, 4.919], [8.376, 5.301, 10.279], [10.009, 0.374, 10.199], [0.598, 8.337, 4.866], [6.657, 8.677, 6.723], [0.478, 2.021, 7.054], [8.616, 3.739, 6.479], [4.884, 3.923, 4.315], [7.187, 2.463, 0.778], [4.736, 6.383, 3.064], [7.414, 7.467, 4.543], [3.254, 4.341, 8.043], [3.641, 9.066, 3.638], [0.241, 0.646, 4.415], [8.874, 0.989, 2.341], [9.325, 2.894, 9.343], [5.192, 1.317, 1.9], [8.843, 7.017, 6.913], [9.723, 6.264, 2.288], [2.894, 2.464, 6.065], [2.342, 10.045, 6.023], [10.161, 5.703, 4.927], [0.622, 9.541, 1.967], [5.679, 7.43, 8.933], [1.08, 8.836, 9.292], [7.878, 1.259, 7.79], [9.219, 8.117, 0.291], [4.111, 8.077, 6.792], [9.848, 9.831, 7.208], [10.089, 3.453, 3.756], [3.56, 3.215, 0.799], [7.028, 2.284, 3.683], [3.056, 6.789, 8.902], [2.498, 4.111, 3.86], [3.0, 1.512, 3.195], [7.766, 0.158, 5.409], [3.516, 6.037, 5.666], [7.386, 9.918, 0.983], [5.254, 0.381, 7.369], [8.827, 8.861, 3.092]]}}, "structure_relaxed_by_dft": {"cubic_cell_side_angstrom": 10.344, "positions_angstrom": {"Al": [[9.18, 9.806, 1.369], [1.677, 9.379, 0.574], [8.176, 6.617, 3.117], [3.768, 5.343, 4.094], [2.196, 2.776, 7.726], [10.252, 7.094, 5.972], [7.893, 3.679, 10.049], [2.571, 1.986, 1.568], [7.983, 9.914, 7.132], [3.821, 0.647, 9.493], [7.052, 1.097, 2.074], [9.085, 4.316, 4.865], [9.71, 9.383, 9.041], [6.189, 1.838, 8.104], [3.499, 2.715, 4.451], [1.407, 7.263, 8.614], [6.927, 4.087, 6.968], [3.672, 0.859, 6.502], [6.452, 1.375, 5.088], [5.562, 6.0, 1.542], [10.187, 1.846, 3.095], [7.46, 9.212, 4.187], [9.207, 2.444, 7.64], [3.687, 7.741, 2.454], [4.483, 0.327, 3.276], [5.262, 8.944, 7.824], [4.118, 7.652, 10.1], [0.09, 9.383, 3.614], [9.679, 6.304, 0.451], [5.336, 2.729, 0.803], [6.391, 3.88, 3.403], [7.268, 7.104, 6.296], [0.687, 0.425, 6.187], [0.254, 2.076, 10.233]], "Hf": [[4.299, 6.046, 7.464], [7.045, 8.205, 0.108], [0.976, 5.247, 3.172], [2.559, 4.786, 10.094], [2.679, 8.07, 5.347]], "O": [[6.158, 2.617, 6.403], [0.681, 6.064, 9.627], [2.65, 0.54, 0.498], [2.36, 6.775, 3.551], [1.528, 3.029, 9.406], [2.723, 8.028, 0.973], [4.298, 5.791, 0.309], [5.87, 4.262, 1.774], [7.18, 6.787, 1.688], [2.91, 1.189, 8.127], [6.243, 10.14, 3.421], [4.273, 9.324, 9.318], [6.252, 5.678, 6.7], [1.387, 7.194, 6.885], [7.708, 4.968, 3.931], [1.438, 4.848, 1.356], [5.177, 7.997, 1.168], [6.786, 3.592, 8.636], [5.165, 1.787, 9.568], [0.799, 2.169, 1.598], [7.938, 9.18, 8.802], [4.662, 1.114, 4.918], [8.372, 5.302, 10.283], [9.997, 0.373, 10.202], [0.589, 8.335, 4.873], [6.666, 8.673, 6.726], [0.478, 2.014, 7.056], [8.618, 3.74, 6.474], [4.882, 3.922, 4.313], [7.192, 2.461, 0.777], [4.727, 6.373, 3.051], [7.427, 7.465, 4.552], [3.247, 4.352, 8.042], [3.646, 9.071, 3.637], [0.249, 0.642, 4.414], [8.877, 0.981, 2.351], [9.322, 2.897, 9.341], [5.193, 1.314, 1.897], [8.854, 7.018, 6.932], [9.726, 6.265, 2.281], [2.899, 2.467, 6.073], [2.339, 10.045, 6.025], [10.154, 5.704, 4.922], [0.618, 9.534, 1.967], [5.664, 7.404, 8.914], [1.073, 8.833, 9.294], [7.883, 1.261, 7.792], [9.212, 8.122, 0.29], [4.097, 8.092, 6.806], [9.848, 9.825, 7.213], [10.09, 3.45, 3.75], [3.564, 3.21, 0.788], [7.027, 2.286, 3.68], [3.048, 6.8, 8.906], [2.492, 4.113, 3.879], [3.0, 1.52, 3.189], [7.77, 0.156, 5.413], [3.545, 6.061, 5.662], [7.376, 9.918, 1.0], [5.259, 0.383, 7.356], [8.825, 8.849, 3.088]]}}, "run_times": ["melt and quench on the learned potential PET-MAD-S 1.6 (with VASP's single points, to correct its pressure), 6 runs (97 to 102 atoms): 5,951 to 10,733 s each on 4 vCPUs (AMD EPYC).", "r²SCAN+rVV10 relaxation in VASP, 6 runs (97 to 102 atoms): 256 to 595 s each on 16 vCPUs (AMD EPYC).", "r²SCAN response to a field in VASP, 4 runs (97 to 102 atoms): 746 to 1,479 s each on 16 vCPUs (AMD EPYC).", "r²SCAN+rVV10 force constants in VASP, 4 runs (97 to 102 atoms): 405 to 513 s each on 16 vCPUs (AMD EPYC, Intel Xeon).", "r²SCAN+rVV10 elastic constants in VASP, 6 runs (97 to 102 atoms): 623 to 1,101 s each on 16 vCPUs (AMD EPYC, Intel Xeon).", "HSE06 levels in VASP, 4 runs (97 to 102 atoms): 127 to 279 s each on 16 vCPUs (AMD EPYC, Intel Xeon).", "r²SCAN optical spectrum in VASP, 4 runs (97 to 102 atoms): 351 to 728 s each on 16 vCPUs (AMD EPYC, Intel Xeon)."]}